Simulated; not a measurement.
{"material": "amorphous SiO₂/largely crystalline HfO₂ with an oxide layer of 50% Dy and 50% Lu", "family": "dipole layers between amorphous silica and largely crystalline hafnia", "design": {"dopant": "Lu", "codopant": "Dy", "share": 50}, "added_cations_1e14_per_cm2": {"Dy": 3.63, "Lu": 3.63}, "method": "Learned potentials made this structure. NEP89 quenched the two films, and PET-MAD relaxed them, and then, with every mass set to 25 u, melted the middle of the stack at 5000 K, held it at 3200 K for 4.5 ps, cooled it to 1400 K in 9 ps and then to 100 K, and relaxed it. r²SCAN in our DFT code at 500 eV (PAW, Γ point, dipole correction) then relaxed it for up to 12 steps, towards 0.12 eV/Å. Atoms tagged 0 stayed where the potentials put them, and those tagged 2 moved as one body. The undoped stacks' and crystalline oxides' values were calculated beforehand in our DFT code, with the same PAW files. A threshold shift is the vacuum step of a blank, which is the same stack with a layer of HfO₂, less this stack's. The learned potential is poor for open 4f shells, so it melted Y in place of Dy, and only the DFT relaxation tells the two apart. There Dy is trivalent, with its 4f electrons held in the core, so their levels are left out of the gap.", "check_against_measurements": "This method missed its check: for six elements, differences between mean shifts were 0.32 V off, where 0.25 was allowed and predicting no change gives 0.44. That supports a large change's direction, and not its size. The other quantities are unchecked. Measured with Dy alone, in other stacks: about −0.25 V from a 1 nm cap, of which an unknown share reached the interface (Van Elshocht et al., Journal of Vacuum Science and Technology B 27, 209, 2009). No measured shift was compared for Lu.", "limits": "There is no silicon channel, gate metal or fixed charge, and the layer was put at the interface by hand. The potentials have no explicit long-range electrostatics. PET-MAD's energies favour large dipoles more than r²SCAN's do, so it probably exaggerates differences between layers. The slab's free faces can set its gap. The melt's height is fixed by an assumed volume for each oxide, which the added thickness mostly repeats.", "note": "This is one small glass. Its step scatters from glass to glass by 0.6 to 1.2 V, depending on the layer, so only the mean of many is a prediction. A state's shares are as our DFT code divides it among the atoms, and another division would give other shares.", "caution": "Some of these results are doubtful; see the notes after them.", "zero_of_the_shifts": "The blank only adds HfO₂ to HfO₂, which should shift nothing, yet its vacuum step lies 0.26 ± 0.05 V from that of the stack with no layer, for an unknown cause. So the zero of these shifts is unsure by about that much, and those from the blank were mostly more negative than the measured ones.", "threshold_shift_of_all_cells_V": {"mean": -0.386, "standard_error": 0.072, "cells": 128, "mean_from_the_stack_with_no_layer": -0.121}, "r2SCAN": {"vacuum_step_hafnia_less_silica_eV": -1.664, "slab_gap_eV": 4.147, "highest_filled_state_shares": {"O": 0.93, "Si": 0.01, "Hf": 0.02, "Dy": 0.01, "Lu": 0.03}, "lowest_empty_state_shares": {"O": 0.39, "Si": 0.0, "Hf": 0.61, "Dy": 0.0, "Lu": 0.0}, "threshold_shift_V": 0.897, "largest_force_left_eV_per_angstrom": 0.561, "dopants": {"Dy": {"effective_coordination_number": 5.75, "oxygen_bond_angstrom": 2.293, "share_of_its_oxygens_on_Si": 0.5, "share_of_its_oxygens_on_Hf": 0.55}, "Lu": {"effective_coordination_number": 5.93, "oxygen_bond_angstrom": 2.249, "share_of_its_oxygens_on_Si": 0.65, "share_of_its_oxygens_on_Hf": 0.4}}, "Si_O_Si_bridges": 40, "oxygens_on_one_Si": 16, "O_O_bonds": 0}, "structure_from_the_learned_potentials": {"cell_angstrom": [10.5, 10.5, 29.0], "elements": "O Si Si O O Si Si O O Si O O O O O O Si Si O O O O O Si O O O O O Si O O Si Si Si O O O O O Si O Si O O Si O Si O O O O O O Si Si Si O Si O Si O O O O O Si Si Si O O O O O Hf O O O O O Hf O Hf O Hf O O O O Hf O O O O O Hf O Hf Hf O Hf O O Hf Hf O O O O Hf O O Hf O O Hf Hf O Hf Hf O Hf Hf O O O Hf O O O O Hf O Hf O O Hf Hf O O O O O O Dy O O O O O O O Lu Lu Lu O Lu O O Dy O Dy Dy O", "tags": "10001001011011011111001100001111101001110010110010011001110010110010011122221221212122121122222112222121121211221221121211111121211221122211111111111111111111111111", "positions_angstrom": [[3.724, 1.65, 13.56], [0.858, 0.258, 6.618], [0.683, 7.931, 6.27], [0.767, 7.976, 7.9], [7.259, 1.612, 13.306], [5.648, 7.048, 6.524], [1.409, 3.101, 6.683], [5.91, 6.71, 13.929], [6.904, 7.275, 5.472], [3.719, 0.068, 13.44], [5.666, 0.842, 11.393], [8.52, 2.298, 8.145], [2.688, 3.516, 15.866], [5.101, 9.912, 14.103], [2.857, 6.079, 7.99], [3.291, 9.852, 12.011], [9.348, 4.939, 13.383], [5.14, 0.728, 9.856], [8.523, 7.678, 11.257], [2.211, 8.798, 9.958], [10.346, 3.455, 6.424], [1.143, 9.414, 5.736], [0.866, 1.469, 15.991], [9.28, 9.108, 11.413], [4.306, 6.373, 5.868], [8.108, 4.556, 6.924], [7.948, 8.412, 7.557], [8.141, 2.042, 5.672], [8.079, 10.204, 11.544], [7.359, 2.478, 9.266], [9.136, 3.416, 13.949], [4.057, 3.959, 8.772], [5.243, 6.257, 12.508], [8.178, 8.204, 5.936], [7.246, 1.046, 11.793], [1.36, 10.481, 8.14], [1.685, 6.778, 5.742], [2.35, 4.065, 10.37], [5.78, 9.76, 9.349], [1.684, 7.527, 12.182], [8.206, 0.493, 6.226], [6.148, 6.028, 7.672], [7.856, 2.581, 14.512], [6.993, 0.261, 7.32], [8.593, 5.112, 11.931], [2.855, 8.348, 11.42], [1.627, 2.932, 8.27], [8.802, 3.104, 6.749], [10.124, 9.375, 9.998], [5.395, 8.51, 7.254], [6.852, 3.969, 9.175], [7.888, 2.122, 10.747], [3.348, 6.359, 10.49], [9.749, 0.4, 6.74], [2.838, 5.842, 6.396], [2.93, 2.869, 9.304], [7.917, 6.228, 10.961], [6.315, 6.185, 11.294], [6.639, 9.308, 7.989], [1.596, 1.596, 6.05], [1.264, 3.0, 16.4], [2.412, 4.269, 6.11], [4.384, 4.912, 12.856], [5.973, 1.745, 8.955], [9.667, 7.594, 5.746], [8.064, 9.692, 5.231], [3.223, 5.269, 9.357], [0.899, 9.18, 8.991], [7.376, 5.182, 8.241], [8.216, 6.024, 9.353], [8.135, 1.464, 15.684], [3.598, 1.418, 9.696], [4.666, 6.531, 21.958], [4.336, 8.28, 23.769], [3.188, 10.03, 23.343], [7.145, 4.781, 23.722], [8.682, 4.825, 19.91], [9.589, 8.283, 23.766], [7.188, 10.034, 21.763], [3.633, 3.296, 18.578], [0.524, 1.281, 22.236], [0.948, 6.58, 18.021], [5.781, 4.78, 22.244], [5.732, 10.026, 18.136], [3.191, 3.03, 23.34], [1.893, 4.786, 23.719], [4.199, 7.574, 12.34], [7.194, 6.525, 21.761], [6.187, 2.983, 18.179], [4.848, 8.065, 18.097], [4.664, 3.031, 21.95], [4.662, 10.033, 21.958], [9.915, 6.534, 21.953], [1.892, 1.281, 23.709], [9.588, 4.786, 23.769], [2.042, 10.154, 19.609], [8.592, 8.284, 19.715], [8.444, 6.531, 23.346], [5.779, 1.283, 22.248], [9.586, 1.276, 23.764], [8.442, 3.032, 23.351], [0.593, 10.031, 18.107], [1.938, 3.035, 21.756], [2.055, 2.806, 19.744], [5.068, 4.68, 18.269], [7.194, 3.031, 21.765], [3.343, 1.22, 20.016], [9.914, 3.035, 21.961], [0.783, 1.276, 20.161], [7.322, 9.969, 19.541], [9.908, 10.031, 21.948], [7.147, 8.28, 23.715], [10.088, 4.808, 18.31], [1.938, 10.028, 21.756], [1.943, 6.53, 21.756], [7.582, 2.978, 19.626], [7.526, 6.523, 19.654], [4.333, 1.285, 23.768], [1.869, 9.889, 16.336], [3.19, 6.53, 23.344], [3.011, 0.239, 17.795], [4.712, 1.404, 18.41], [2.085, 6.793, 19.68], [0.963, 2.874, 18.049], [1.055, 4.78, 19.971], [6.027, 8.188, 19.997], [0.529, 4.785, 22.242], [2.454, 6.576, 14.571], [1.895, 8.283, 23.713], [8.396, 9.697, 17.603], [0.736, 8.305, 20.024], [8.442, 10.03, 23.345], [7.145, 1.285, 23.724], [9.933, 8.288, 18.076], [3.281, 8.48, 19.512], [4.335, 4.776, 23.763], [0.528, 8.284, 22.238], [5.777, 8.282, 22.244], [8.849, 3.268, 17.968], [6.042, 1.251, 20.085], [6.058, 4.819, 20.105], [8.49, 1.15, 19.482], [0.328, 8.537, 16.083], [3.219, 8.247, 16.724], [6.419, 10.37, 15.888], [3.612, 6.142, 18.506], [0.455, 4.464, 16.339], [4.788, 5.07, 16.279], [0.411, 5.273, 13.159], [5.041, 1.476, 16.329], [6.742, 3.695, 14.93], [10.077, 9.095, 12.786], [4.213, 7.99, 14.686], [4.583, 3.072, 14.883], [2.468, 5.724, 16.434], [6.25, 6.426, 18.046], [2.375, 5.485, 12.337], [2.629, 9.791, 14.485], [8.877, 6.437, 17.844], [9.532, 1.206, 17.481], [8.842, 6.087, 14.448], [0.333, 7.522, 13.999], [6.906, 6.004, 15.681], [5.821, 8.152, 16.207]]}, "structure_after_r2SCAN": {"cell_angstrom": [10.5, 10.5, 29.0], "elements": "O Si Si O O Si Si O O Si O O O O O O Si Si O O O O O Si O O O O O Si O O Si Si Si O O O O O Si O Si O O Si O Si O O O O O O Si Si Si O Si O Si O O O O O Si Si Si O O O O O Hf O O O O O Hf O Hf O Hf O O O O Hf O O O O O Hf O Hf Hf O Hf O O Hf Hf O O O O Hf O O Hf O O Hf Hf O Hf Hf O Hf Hf O O O Hf O O O O Hf O Hf O O Hf Hf O O O O O O Dy O O O O O O O Lu Lu Lu O Lu O O Dy O Dy Dy O", "tags": "10001001011011011111001100001111101001110010110010011001110010110010011122221221212122121122222112222121121211221221121211111121211221122211111111111111111111111111", "positions_angstrom": [[3.803, 1.832, 13.192], [0.858, 0.258, 6.618], [0.683, 7.931, 6.27], [0.767, 7.976, 7.9], [7.269, 1.579, 13.239], [5.648, 7.048, 6.524], [1.409, 3.101, 6.683], [5.951, 6.843, 13.452], [6.904, 7.275, 5.472], [3.84, 0.258, 13.105], [5.669, 0.842, 11.333], [8.52, 2.298, 8.145], [2.836, 3.643, 15.367], [5.214, 10.061, 13.71], [2.857, 6.079, 7.99], [3.317, 10.048, 11.703], [9.46, 4.914, 13.094], [5.13, 0.724, 9.8], [8.793, 7.616, 11.272], [2.311, 8.767, 9.765], [10.346, 3.455, 6.424], [1.143, 9.414, 5.736], [1.019, 1.576, 15.544], [9.342, 9.14, 11.406], [4.306, 6.373, 5.868], [8.108, 4.556, 6.924], [7.948, 8.412, 7.557], [8.141, 2.042, 5.672], [8.051, 10.129, 11.501], [7.362, 2.477, 9.249], [9.304, 3.382, 13.65], [4.11, 3.842, 8.532], [5.228, 6.337, 12.012], [8.178, 8.204, 5.936], [7.247, 0.994, 11.719], [1.36, 10.481, 8.14], [1.685, 6.778, 5.742], [2.507, 4.123, 10.248], [5.771, 9.754, 9.337], [1.701, 7.605, 11.902], [8.206, 0.493, 6.226], [6.148, 6.028, 7.672], [7.996, 2.666, 14.29], [6.993, 0.261, 7.32], [8.609, 5.025, 11.704], [2.863, 8.538, 11.267], [1.627, 2.932, 8.27], [8.802, 3.104, 6.749], [10.174, 9.434, 10.01], [5.395, 8.51, 7.254], [6.852, 3.969, 9.175], [7.906, 2.078, 10.712], [4.001, 6.138, 10.371], [9.749, 0.4, 6.74], [2.838, 5.842, 6.396], [2.968, 2.854, 9.213], [8.058, 6.262, 10.807], [6.457, 6.351, 10.969], [6.639, 9.308, 7.989], [1.596, 1.596, 6.05], [1.42, 3.116, 15.915], [2.412, 4.269, 6.11], [4.497, 4.971, 12.637], [5.982, 1.747, 8.93], [9.667, 7.594, 5.746], [8.064, 9.692, 5.231], [3.46, 5.19, 9.223], [0.899, 9.18, 8.991], [7.376, 5.182, 8.241], [8.347, 6.038, 9.216], [8.305, 1.604, 15.475], [3.602, 1.404, 9.626], [4.881, 6.654, 21.481], [4.551, 8.403, 23.292], [3.403, 10.153, 22.866], [7.36, 4.904, 23.246], [8.891, 4.952, 19.473], [9.804, 8.406, 23.289], [7.403, 10.157, 21.286], [3.841, 3.441, 18.107], [0.739, 1.404, 21.76], [1.179, 6.672, 17.576], [5.996, 4.903, 21.767], [5.935, 10.166, 17.652], [3.406, 3.153, 22.864], [2.108, 4.909, 23.242], [4.197, 7.734, 12.019], [7.409, 6.648, 21.284], [6.405, 3.122, 17.704], [5.059, 8.192, 17.642], [4.879, 3.154, 21.473], [4.877, 10.156, 21.481], [10.13, 6.657, 21.476], [2.106, 1.404, 23.232], [9.804, 4.909, 23.292], [2.272, 10.288, 19.15], [8.78, 8.409, 19.319], [8.659, 6.654, 22.869], [5.994, 1.406, 21.771], [9.802, 1.399, 23.288], [8.657, 3.155, 22.874], [0.805, 10.145, 17.69], [2.153, 3.158, 21.28], [2.269, 2.938, 19.268], [5.289, 4.806, 17.802], [7.409, 3.154, 21.288], [3.554, 1.355, 19.544], [10.129, 3.158, 21.484], [0.99, 1.413, 19.677], [7.525, 10.094, 19.071], [10.123, 10.154, 21.471], [7.362, 8.403, 23.238], [10.293, 4.934, 17.88], [2.153, 10.151, 21.279], [2.158, 6.653, 21.279], [7.78, 3.106, 19.166], [7.734, 6.644, 19.184], [4.548, 1.408, 23.292], [2.022, 9.981, 15.93], [3.406, 6.653, 22.867], [3.21, 0.369, 17.325], [4.916, 1.54, 17.918], [2.306, 6.92, 19.216], [1.189, 2.999, 17.571], [1.257, 4.896, 19.519], [6.219, 8.307, 19.512], [0.744, 4.908, 21.765], [2.562, 6.674, 14.189], [2.11, 8.406, 23.236], [8.624, 9.818, 17.219], [0.94, 8.418, 19.571], [8.657, 10.153, 22.868], [7.36, 1.408, 23.247], [10.129, 8.408, 17.691], [3.483, 8.616, 19.046], [4.55, 4.899, 23.287], [0.743, 8.407, 21.761], [5.992, 8.405, 21.768], [9.078, 3.377, 17.563], [6.239, 1.387, 19.606], [6.265, 4.947, 19.635], [8.689, 1.275, 19.083], [0.486, 8.614, 15.711], [3.392, 8.349, 16.307], [6.605, 10.533, 15.409], [3.852, 6.266, 18.1], [0.607, 4.58, 15.88], [4.914, 5.214, 15.826], [0.501, 5.271, 12.814], [5.237, 1.642, 15.855], [6.93, 3.85, 14.588], [10.145, 9.274, 12.768], [4.361, 8.131, 14.296], [4.743, 3.305, 14.387], [2.666, 5.81, 16.035], [6.469, 6.541, 17.554], [2.471, 5.571, 12.145], [2.775, 9.94, 14.114], [9.103, 6.576, 17.457], [9.78, 1.317, 17.134], [8.977, 6.101, 14.125], [0.372, 7.524, 13.742], [6.983, 6.163, 15.187], [6.009, 8.292, 15.751]]}, "notes_on_the_results": {"known_limit": "Where our DFT code holds a lanthanide's 4f shell in the core, it uses pslibrary's PAW files with an added f projector. That projector was set by agreement with VASP, so a repeat in VASP isn't wholly independent. "}, "run_times": ["melt and quench of 2 cells with the learned potential PET-MAD, 64 runs (164 atoms): 3,044 to 5,144 s each on 4 vCPUs (AMD EPYC).", "r²SCAN relaxation in our DFT code, 128 runs (164 atoms): 127 to 1,263 s each on 16 vCPUs (AMD EPYC, Intel Xeon).", "HSE06 single point in our DFT code, 4 runs (164 atoms): 567 to 900 s each on 16 vCPUs (AMD EPYC)."]}